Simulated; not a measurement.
{"formula": "YbSnTeO6", "space_group": "P312", "property": "Mössbauer parameters", "of": {"nucleus": "119Sn"}, "method": {"name": "r²SCAN", "program": "dft", "known_error": "In our tests its isomer shifts missed 27 measured ones by 0.12 mm/s on average, and its splittings were typically a quarter off, and too large for tin(II)."}, "notes": ["The parameters are for atoms at rest. Velocities are for the γ ray of 23.87 keV. The splitting has the sign of eQVzz, for the excited level's tabulated quadrupole moment Q of −132 mb (Stone, IAEA, INDC(NDS)-0833, 2021).", "The hyperfine field rests on the calculated magnetic order, leaves out its orbital and dipolar parts, and isn't given as a value. At Sb in Pd₂MnSb it was 15% too large (Phys. Rev. C 13, OSTI 7362589).", "The isomer shift is against CaSnO₃ or SnO₂, from the density at the nucleus by a straight line that is fitted to the measured shifts of 27 sites. How well it ranks similar crystals hasn't been tested.", "Spin–orbit coupling is left out, which can move the gradients at and beside Yb, Sn and Te. In our tests it moved some heavy elements' by next to nothing, and Bi's in Bi₂Se₃ by over half.", "The gradients are those of the magnetic state, whose order, uneven filling of the orbitals or slight distortion can give a site a gradient or an asymmetry that the structure's symmetry forbids.", "The remaining notes are on the crystal's structure and ground state.", "r²SCAN binds trivalent Yb too weakly, by about 0.6 eV for each Yb atom beyond its usual error, and divalent YbCl₂ by 0.4, in our tests against measurement. It also puts Yb's filled 4f levels too high, which narrows the gap of a compound of divalent Yb or closes it.", "r²SCAN can give a metal moments that are too large, or that the real one lacks, and can choose the wrong order."], "caution": "The crystal's structure or ground state is in some doubt; see the notes after the results.", "values": {"sites": {"Sn": {"isomer_shift_mm_per_s": 0.27, "quadrupole_splitting_mm_per_s": -0.53, "Vzz_1e21_V_per_m2": 6.39, "asymmetry": 0, "Vzz_axis": "along c", "contact_hyperfine_field_T": null}}}, "structure": {"cell": {"a": 5.334, "c": 4.913}, "sites": [["Yb", "1a", 0, 0, 0], ["Sn", "1d", "1/3", "2/3", 0.5], ["Te", "1f", "2/3", "1/3", 0.5], ["O", "6l", 0.3688, 0.0139, 0.7224]], "relaxed_in": "r²SCAN", "starting_structure": "a calculated one from the Alexandria database"}, "ground_state": {"method": "r²SCAN", "program": "dft", "energy_above_hull_meV_per_atom": 116, "magnetic_order": "antiferromagnetic", "kind_of_order_is_decided_in_this_method": false}, "notes_on_the_results": {"notes": ["At Sn the calculation gives a contact hyperfine field of size 2.7 T.", "The remaining notes are on the crystal's structure and ground state.", "The magnetic order is undecided, since the lowest states are too close to rank with confidence.", "With an open 4f shell on Yb, the crystal may really have a gap: in our tests r²SCAN left none in NaYbS₂, to which HSE06 gave 2.2 eV.", "Spin–orbit coupling takes the ground state's density of states at the Fermi level from 0.45 to 0.55 per eV per atom.", "Spin–orbit coupling takes the ground state's largest spin moment from 0.35 to 0.23 μB."]}, "run_times": {"this_property": ["r²SCAN single point with electric field gradients, 2 runs (18 atoms, spin-polarised): 2.4 min (792 k-points) and 3.7 min (360 k-points) on 16 vCPUs.", "r²SCAN single point (18 atoms, 500 k-points, spin-polarised): 1.7 min on 16 vCPUs (AMD EPYC).", "Together these used 2.1 vCPU-hours."]}}